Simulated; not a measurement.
{"formula": "CuFeAsO6", "space_group": "C2/c", "property": "lattice thermal conductivity", "of": {"temperature_K": 300}, "method": {"name": "the phonons' Boltzmann equation with three-phonon, four-phonon and isotope scattering but none by spins, and wave-like tunnelling between branches, on forces from r²SCAN+U", "program": "The DFT code, phono3py 4.13 and FourPhonon 1.3, with our own scripts for the force constants", "known_error": "In our test of r²SCAN near 300 K on 44 crystals that are bonded in three dimensions, it lay typically 13% above single crystals' measured values and 50% above polycrystals', and one in ten was off by a factor of 2. None of those was a metal or a magnet, or held hydrogen."}, "notes": ["The conductivity is a mean over directions, for the perfect lattice as it is at 0 K, whether or not that survives to this temperature.", "The force constants were fitted to the forces in 40 randomly displaced supercells, with Born charges found by perturbation theory with PBEsol+U, on the crystal as relaxed in that, with a U of 7 eV on Cu and 3.5 eV on Fe.", "The forces are those of the antiferromagnetic state that was calculated, at 0 K. Heat that the spins carry is left out, and so is their scattering of phonons. That scattering would lower the lattice's part, above all where the spins are disordered. In our test at 300 K, MnF₂, MnO and MnTe, and NiO and Fe₂O₃ with a U, came out at 0.7 to 1.4 times their measured conductivities, but Cr₂O₃ at 3.4 times.", "The strongest bonds set the cubic forces' share, which says little of a loosely held atom.", "The carriers' medians are weighted by the heat that each mode carries, and that of the free path needn't be the product of the other two. These medians follow whichever modes still carry the heat, so more scattering can raise them.", "The carriers' speed along a direction is only its part that way, and the figures that name no direction are of the mean.", "Branches are counted from the lowest at each wavevector.", "The phonons' mesh has 350 wavevectors, and a listed mode's share of the heat is that of all its equivalent wavevectors together. The modes nearest Γ also stand for the longer waves that the mesh misses, so their shares, and those of the lowest frequencies, depend on the mesh.", "Tunnelling between branches is in the conductivity, and is left out of the shares of the heat and of the medians.", "The crystal is taken as perfectly ordered, and any mixing of its elements on one kind of site, as in a solid solution, would usually lower the conductivity, and greatly if their masses differ widely.", "An element's sites are numbered in the order in which the structure lists them.", "The heat capacity and the diffusivity too are the vibrations' alone.", "Wavevectors q are in the reciprocal axes of the conventional cell.", "The remaining notes are on the crystal's structure and ground state.", "r²SCAN binds monovalent Cu in oxides too weakly against divalent Cu and the metal, by about 0.1 eV for each Cu atom in our test against measurement. So it makes Cu₂O unstable against CuO and Cu, though the real one is stable.", "r²SCAN+U can choose the wrong magnetic order, or give one to a crystal that really has none."], "caution": "The crystal's structure or ground state is in some doubt; see the notes after the results.", "values": {"conductivity_W_per_m_K": 12, "conductivity_by_axis_W_per_m_K": {"a": 15, "b": 14, "c": 7.2}, "principal_conductivities_W_per_m_K": [6.8, 14, 16], "isotopically_pure_conductivity_W_per_m_K": 12, "conductivity_in_100_nm_grains_W_per_m_K": 8.0, "conductivity_by_axis_within_one_100_nm_grain_W_per_m_K": {"a": 9.4, "b": 9.5, "c": 4.8}, "frequency_below_which_heat_is_carried_in_100_nm_grains_cm-1": {"50%": 109, "90%": 285}, "percent_of_heat_by_the_lowest_three_branches_in_100_nm_grains": 44, "lattice_thermal_diffusivity_mm2_per_s": 4.1, "isochoric_heat_capacity_MJ_per_m3_K": 3.02, "heat_carriers": {"median_free_path_nm": 38, "median_speed_km_per_s": 3.7, "median_lifetime_ps": 10, "percent_of_heat_capacity_that_carries_half_the_heat": 1.3}, "heat_carriers_along_the_best_direction": {"median_speed_km_per_s": 3.1, "median_lifetime_ps": 10, "percent_of_heat_capacity_that_carries_half_the_heat": 0.75}, "heat_carriers_along_the_worst_direction": {"median_speed_km_per_s": 2.0, "median_lifetime_ps": 10, "percent_of_heat_capacity_that_carries_half_the_heat": 0.63}, "frequency_below_which_heat_is_carried_cm-1": {"50%": 86, "90%": 237}, "percent_of_heat_by_frequency_cm-1": {"0 to 50": 18, "50 to 100": 42, "100 to 150": 19, "150 to 200": 8, "200 to 250": 4, "250 to 300": 3, "300 to 350": 2, "over 350": 4}, "percent_of_heat_by_branch": {"1": 15, "2": 22, "3": 19, "4": 10, "5": 6, "6": 3, "7 to 54": 25}, "modes_that_carry_the_most_heat": [{"branch": 3, "at": "q = (1/7, 0, 0)", "equivalent_wavevectors": 2, "frequency_cm-1": 72, "speed_km_per_s": 6.9, "lifetime_ps": 33, "percent_of_heat": 3.9}, {"branch": 3, "at": "q = (0, 1/5, 0)", "equivalent_wavevectors": 2, "frequency_cm-1": 66, "speed_km_per_s": 8.0, "lifetime_ps": 30, "percent_of_heat": 3.7}, {"branch": 3, "at": "q = (0, 0, 1/5)", "equivalent_wavevectors": 2, "frequency_cm-1": 48, "speed_km_per_s": 6.4, "lifetime_ps": 36, "percent_of_heat": 2.5}, {"branch": 2, "at": "q = (1/7, 1/5, 0)", "equivalent_wavevectors": 4, "frequency_cm-1": 54, "speed_km_per_s": 4.0, "lifetime_ps": 40, "percent_of_heat": 2.5}, {"branch": 2, "at": "q = (1/7, 0, 0)", "equivalent_wavevectors": 2, "frequency_cm-1": 41, "speed_km_per_s": 4.2, "lifetime_ps": 53, "percent_of_heat": 2.3}, {"branch": 2, "at": "q = (0, 1/5, 1/5)", "equivalent_wavevectors": 4, "frequency_cm-1": 47, "speed_km_per_s": 4.3, "lifetime_ps": 35, "percent_of_heat": 2.2}, {"branch": 2, "at": "q = (0, 1/5, 0)", "equivalent_wavevectors": 2, "frequency_cm-1": 34, "speed_km_per_s": 4.0, "lifetime_ps": 65, "percent_of_heat": 2.1}, {"branch": 3, "at": "q = (1/7, 0, −1/5)", "equivalent_wavevectors": 2, "frequency_cm-1": 64, "speed_km_per_s": 6.3, "lifetime_ps": 24, "percent_of_heat": 1.9}], "heat_capacity_weighted_anharmonic_linewidth_percent_of_frequency": 1.1, "cubic_forces_at_classical_thermal_displacements_percent_of_harmonic": 13, "four_phonon_percent_of_heat_carrying_phonons_scattering": 8, "tunnelling_percent_of_conductivity": 3}, "structure": {"cell": {"a": 4.893, "b": 8.159, "c": 8.883, "beta": 96.01}, "sites": [["Cu", "4a", 0, 0, 0], ["Fe", "4e", 0, 0.3303, 0.25], ["As", "4e", 0, 0.663, 0.25], ["O", "8f", 0.117, 0.4958, 0.1374], ["O", "8f", 0.1599, 0.185, 0.6351], ["O", "8f", 0.1684, 0.172, 0.1348]], "relaxed_in": "r²SCAN+U (U = 2.5 eV on Fe)", "starting_structure": "a calculated one from the Alexandria database"}, "ground_state": {"method": "r²SCAN+U", "program": "dft", "energy_above_hull_meV_per_atom": 137, "magnetic_order": "antiferromagnetic", "kind_of_order_is_decided_in_this_method": false}, "notes_on_the_results": {"notes": ["The direction of the lowest principal value lies 13° from c.", "The conductivity would be 12% higher without four-phonon scattering, and 1% lower in the relaxation-time approximation.", "Our own correction for the longest sound waves, which phono3py's mesh samples poorly, gives 14% of the conductivity.", "The grains' walls are taken to scatter every phonon. The conductivity in grains includes 0.37 W/(m K) of tunnelling, which was calculated again with the walls' scattering added to the modes' widths. The values by axis within one grain include tunnelling.", "Tunnelling isn't calculated again for the mean values without four-phonon scattering and with one isotope of each element, but is held at 0.37 W/(m K).", "By the fitted force constants, the lowest optical mode at Γ is 66 cm⁻¹, moving the atoms mostly along a, with 40% of its kinetic energy on O (19% on O1 and 10% on O3), 35% on As and 25% on Fe; and the lowest mode of the waves that double the cell, at q = (0, 0, 1/2), is 42 cm⁻¹, moving the atoms mostly along a, with 34% of its kinetic energy on O (13% on O1 and 11% on O3), 29% on As, 21% on Fe and 16% on Cu. A mode can be low because its atoms are heavy, so these shares needn't show which atom is held most loosely.", "A separate calculation of its harmonic spectrum, by frozen waves, found no imaginary mode at its own wavevectors.", "The remaining notes are on the crystal's structure and ground state.", "The crystal's relaxation began in space group P-31c with 18 atoms in the primitive cell, and didn't keep that symmetry.", "The magnetic order is undecided, since the order that was lowest in rougher runs has no final run on this structure.", "The pattern of the opposed spins is in doubt, since the order that was lowest in rougher runs seems to lack a change of structure by which the ground state gained.", "The crystal has moments on Cu, which has no U, and in our tests on such compounds the gap in r²SCAN+U was typically a third of HSE06's."]}, "run_times": {"this_property": ["Drawing of randomly displaced supercells: 3 s on 4 vCPUs (Intel Xeon).", "r²SCAN+U single point, 44 runs (spin-polarised): from 37 s (108 atoms, 2×2×2 k-mesh) to 9.2 min (180 atoms, 2×2×2 k-mesh) on 16 vCPUs, summing to 1.9 h.", "PBEsol+U single point, 3 runs (36 atoms, spin-polarised): from 16 s (36 k-points) to 42 s (108 k-points) on 16 vCPUs (Intel Xeon), summing to 84 s.", "PBEsol+U search for the lowest filling of the orbitals (36 atoms, 12 k-points, spin-polarised, light settings): 3.7 min on 4 vCPUs (Intel Xeon).", "PBEsol+U relaxation (36 atoms, 36 k-points, spin-polarised, 7 steps): 17 s on 16 vCPUs (AMD EPYC).", "PBEsol+U single point with band energies, 3 runs (36 atoms, 108 k-points, spin-polarised): from 30 s (bands at 75 k-points) to 49 s (bands at 44 k-points) on 16 vCPUs, summing to 2.0 min.", "PBEsol+U DFPT permittivity and Born charges with their ground state (36 atoms, 72 k-points, further k-points of its own for the field's response, spin-polarised): 2.1 min on 16 vCPUs (AMD EPYC).", "phono3py and FourPhonon, phonon Boltzmann transport with three-phonon scattering and randomly sampled four-phonon processes, after a fit of force constants to given forces (18 atoms, 350 three-phonon q-points): 4.5 min on 16 vCPUs (AMD EPYC).", "Together these used 34 vCPU-hours."]}}